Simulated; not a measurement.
{"material": "amorphous Hf₀.₉La₀.₁O₁.₉₅ on GaAs", "family": "amorphous insulators on silicon, germanium and other cubic channels", "design": {"channel": "GaAs", "host": "Hf", "guest": "La", "share": 0.1, "nitrogen": 0}, "what": "one periodic stack of amorphous Hf₀.₉La₀.₁O₁.₉₅ and GaAs(001), with two interfaces", "formula": "Ga48Hf38La4As40O94", "method": "A stack is periodic, with two abrupt interfaces on GaAs(001), and has no native oxide, interlayer, hydrogen or fixed charge. Both of the channel's faces end in Ga. The insulator has just enough extra anions to take the electrons of the faces' cut bonds. The insulator was melted and quenched between the faces by the learned potential PET-MAD, with every mass set to 25 u, under restraints that keep the channel whole, its back bonds free of anions, the anions apart and the film unpolarised. Then r²SCAN relaxed it for up to about eight steps at one k-point, with the channel's inner planes held, and lined up the two sides by the potentials at their atoms. The insulator's edges are medians over 6 cells of the glass alone, which PET-MAD quenched and r²SCAN relaxed. They are from PBE0 with 1/ε∞ of exact exchange, in one snapshot of PET-MAD's zero-point and 300 K vibrations. The channel's edges are HSE06's at r²SCAN's lattice, with the valence edge raised as spin–orbit coupling raises r²SCAN's. The code is our DFT code, but for the channel's lattice and spin–orbit shift and the glass's ε∞, which are VASP's.", "check_against_measurements": {"summary": "This method failed its check, against internal photoemission from one group on 12 channels and photoemission from seven groups on silicon. Between channels, a change in the insulator's conduction edge over the channel's valence edge was 0.68 eV off (root mean square), where 0.5 was allowed and predicting no change gives 0.70. A change of insulator was 0.69 eV off for electrons, against 0.64, and 0.87 for holes, against 0.92. Without silica, both were about twice as far off as predicting no change. Against internal photoemission, the conduction edges of insulators other than silica lay 0.5 eV too low on silicon, on average, and 0.5 eV too high on germanium. Barriers for holes were 0.7 eV too high on average, and Al₂O₃'s and HfO₂'s on silicon 0.9 to 2.3 eV too high. Nine of the alloy channels weren't compared, SiGe among them. The channel's gap, which the barrier for electrons subtracts, is unchecked, as are the density, the permittivity and the bonds.", "properties": {}}, "caveats": ["The potential feels no long-range field, and it sets where the ions near the interface end up, and so the interface's dipole. Melting eight pairs again in r²SCAN moved their mean barriers by up to 0.7 eV, and the standard errors leave that out.", "A stack has a gap if r²SCAN gives it over 0.3 eV at its one k-point. The others are averaged in, and the mean is unsound if they are the majority.", "By our own rule, a cell is partly crystallised if its cations' strongest Bragg peak is over half a perfect crystal's. Glassy ones have 0.15 to 0.4 of it, and some lie between.", "The hybrid's gaps of these glasses can miss those of real films by about 2 eV either way. Silica's is 9.9 eV against a measured 8.9 (Afanas'ev and Stesmans, 2000)."], "this_stack": {"electron_barrier_ev": 2.177, "hole_barrier_ev": 2.669, "r2scan_gap_at_one_k_point_ev": 1.732}, "mean_of_all_stacks": {"electron_barrier_ev": 1.984, "hole_barrier_ev": 2.861, "percent_with_a_gap": 100.0}, "partly_crystallised": false, "strongest_bragg_peak_of_the_cations": 0.251, "mean_atom_of_the_channel_faces": {"bonds_to_insulator_anions": 1.938, "bonds_to_insulator_cations": 0.062, "bonds_along_the_face": 0.0, "share_with_under_four_bonds": 0.062}, "largest_force_left_ev_angstrom": 0.112, "quench_ps": 13.8, "structure_from_learned_potential": {"lattice_angstrom": [[11.336, 0.0, 0.0], [0.0, 11.336, 0.0], [0.0, 0.0, 31.133]], "sites_fractional": [["Ga", 0.0237, 0.9706, 0.4637], ["Ga", 0.2796, 0.2753, 0.4484], ["Ga", 0.0211, 0.5054, 0.448], ["Ga", 0.2415, 0.7258, 0.4624], ["Ga", 0.5339, 0.0225, 0.459], ["Ga", 0.7448, 0.2303, 0.4542], ["Ga", 0.5012, 0.4779, 0.455], ["Ga", 0.7785, 0.7693, 0.4564], ["As", 0.1358, 0.3765, 0.404], ["As", 0.39, 0.1244, 0.4108], ["As", 0.144, 0.8683, 0.4122], ["As", 0.3866, 0.6268, 0.4146], ["As", 0.6362, 0.3709, 0.4091], ["As", 0.8959, 0.1179, 0.4159], ["As", 0.6373, 0.881, 0.4122], ["As", 0.8769, 0.6246, 0.4102], ["Ga", 0.0013, 0.2481, 0.3649], ["Ga", 0.2578, 0.0036, 0.3656], ["Ga", 0.0043, 0.7528, 0.3654], ["Ga", 0.2588, 0.5101, 0.3637], ["Ga", 0.5043, 0.2511, 0.3636], ["Ga", 0.7604, 0.0047, 0.3661], ["Ga", 0.5058, 0.7553, 0.3668], ["Ga", 0.7528, 0.5024, 0.3637], ["As", 0.125, 0.125, 0.3186], ["As", 0.375, 0.375, 0.3186], ["As", 0.125, 0.625, 0.3186], ["As", 0.375, 0.875, 0.3186], ["As", 0.625, 0.125, 0.3186], ["As", 0.875, 0.375, 0.3186], ["As", 0.625, 0.625, 0.3186], ["As", 0.875, 0.875, 0.3186], ["Ga", 0.0, 0.0, 0.2731], ["Ga", 0.25, 0.25, 0.2731], ["Ga", 0.0, 0.5, 0.2731], ["Ga", 0.25, 0.75, 0.2731], ["Ga", 0.5, 0.0, 0.2731], ["Ga", 0.75, 0.25, 0.2731], ["Ga", 0.5, 0.5, 0.2731], ["Ga", 0.75, 0.75, 0.2731], ["As", 0.125, 0.375, 0.2276], ["As", 0.375, 0.125, 0.2276], ["As", 0.125, 0.875, 0.2276], ["As", 0.375, 0.625, 0.2276], ["As", 0.625, 0.375, 0.2276], ["As", 0.875, 0.125, 0.2276], ["As", 0.625, 0.875, 0.2276], ["As", 0.875, 0.625, 0.2276], ["Ga", 0.0, 0.25, 0.1821], ["Ga", 0.25, 0.0, 0.1821], ["Ga", 0.0, 0.75, 0.1821], ["Ga", 0.25, 0.5, 0.1821], ["Ga", 0.5, 0.25, 0.1821], ["Ga", 0.75, 0.0, 0.1821], ["Ga", 0.5, 0.75, 0.1821], ["Ga", 0.75, 0.5, 0.1821], ["As", 0.125, 0.125, 0.1365], ["As", 0.375, 0.375, 0.1365], ["As", 0.125, 0.625, 0.1365], ["As", 0.375, 0.875, 0.1365], ["As", 0.625, 0.125, 0.1365], ["As", 0.875, 0.375, 0.1365], ["As", 0.625, 0.625, 0.1365], ["As", 0.875, 0.875, 0.1365], ["Ga", 0.992, 0.0059, 0.0924], ["Ga", 0.2385, 0.2614, 0.0948], ["Ga", 0.9991, 0.506, 0.0913], ["Ga", 0.2489, 0.744, 0.0901], ["Ga", 0.5105, 0.9954, 0.0911], ["Ga", 0.7438, 0.2505, 0.0895], ["Ga", 0.5013, 0.4998, 0.0873], ["Ga", 0.7432, 0.755, 0.0884], ["As", 0.1174, 0.3748, 0.046], ["As", 0.3779, 0.1395, 0.0569], ["As", 0.1024, 0.8657, 0.0494], ["As", 0.374, 0.6273, 0.0384], ["As", 0.6145, 0.3612, 0.0398], ["As", 0.8739, 0.1302, 0.0442], ["As", 0.6296, 0.888, 0.036], ["As", 0.8741, 0.6307, 0.0461], ["Ga", 0.9744, 0.2723, 0.9974], ["Ga", 0.2529, 0.9943, 0.0308], ["Ga", 0.9681, 0.7704, 0.9943], ["Ga", 0.2699, 0.4604, 0.0012], ["Ga", 0.4683, 0.232, 0.995], ["Ga", 0.7854, 0.0095, 0.9874], ["Ga", 0.4572, 0.8026, 0.9978], ["Ga", 0.7699, 0.4777, 0.0053], ["O", 0.8684, 0.3783, 0.9748], ["Hf", 0.1537, 0.6641, 0.661], ["O", 0.7992, 0.2768, 0.5085], ["Hf", 0.7483, 0.5651, 0.9072], ["O", 0.022, 0.211, 0.945], ["O", 0.2623, 0.1042, 0.6929], ["O", 0.0644, 0.4434, 0.5839], ["Hf", 0.3785, 0.4591, 0.767], ["Hf", 0.9616, 0.1044, 0.6141], ["Hf", 0.4189, 0.2314, 0.7097], ["O", 0.2979, 0.2989, 0.7484], ["O", 0.0911, 0.0177, 0.7542], ["O", 0.2594, 0.2272, 0.8428], ["Hf", 0.9697, 0.0087, 0.8061], ["O", 0.1706, 0.6682, 0.5928], ["Hf", 0.466, 0.722, 0.7942], ["Hf", 0.5327, 0.4253, 0.8604], ["La", 0.0389, 0.0227, 0.9158], ["O", 0.2175, 0.909, 0.8992], ["O", 0.2235, 0.4751, 0.797], ["O", 0.5492, 0.1723, 0.6652], ["Hf", 0.3567, 0.9961, 0.9271], ["O", 0.6674, 0.6499, 0.7413], ["O", 0.1167, 0.8428, 0.6397], ["Hf", 0.4427, 0.7644, 0.6946], ["Hf", 0.0802, 0.5625, 0.9134], ["La", 0.9, 0.4823, 0.6482], ["O", 0.5059, 0.7614, 0.5734], ["O", 0.3016, 0.8709, 0.7027], ["O", 0.0936, 0.8656, 0.8116], ["Hf", 0.3537, 0.6681, 0.581], ["O", 0.5505, 0.5076, 0.5105], ["O", 0.2994, 0.7962, 0.7892], ["O", 0.8426, 0.8185, 0.6999], ["Hf", 0.2226, 0.794, 0.8505], ["O", 0.4545, 0.8166, 0.939], ["O", 0.1907, 0.4638, 0.949], ["O", 0.9707, 0.9368, 0.586], ["O", 0.1138, 0.3793, 0.8785], ["O", 0.9153, 0.9305, 0.8636], ["O", 0.3621, 0.0868, 0.5583], ["La", 0.662, 0.6082, 0.5728], ["Hf", 0.424, 0.1784, 0.8268], ["Hf", 0.2516, 0.3107, 0.9141], ["O", 0.4561, 0.3446, 0.8083], ["O", 0.1626, 0.4869, 0.662], ["Hf", 0.9204, 0.3488, 0.549], ["Hf", 0.1094, 0.5806, 0.5377], ["O", 0.7789, 0.0073, 0.5384], ["Hf", 0.6146, 0.0932, 0.9011], ["O", 0.2465, 0.7507, 0.5217], ["O", 0.9508, 0.3708, 0.8185], ["O", 0.3402, 0.9257, 0.9897], ["O", 0.2488, 0.1318, 0.9303], ["O", 0.5638, 0.5816, 0.8951], ["Hf", 0.85, 0.8477, 0.5427], ["O", 0.3892, 0.3918, 0.8933], ["O", 0.0153, 0.1325, 0.8477], ["O", 0.4973, 0.1169, 0.9524], ["O", 0.1837, 0.2113, 0.4877], ["O", 0.3882, 0.3686, 0.4783], ["Hf", 0.6609, 0.4923, 0.7152], ["Hf", 0.4623, 0.9329, 0.5649], ["Hf", 0.4245, 0.412, 0.543], ["O", 0.7087, 0.4088, 0.8788], ["O", 0.6295, 0.1402, 0.4839], ["O", 0.9899, 0.461, 0.5048], ["O", 0.8234, 0.4675, 0.5795], ["O", 0.74, 0.7311, 0.513], ["O", 0.3481, 0.3293, 0.9767], ["O", 0.6918, 0.0584, 0.8383], ["O", 0.0542, 0.2542, 0.6531], ["O", 0.5184, 0.8367, 0.7486], ["O", 0.7477, 0.7264, 0.8842], ["O", 0.7113, 0.5824, 0.9667], ["Hf", 0.5483, 0.7552, 0.8903], ["O", 0.2932, 0.2929, 0.5736], ["O", 0.0541, 0.2729, 0.7531], ["Hf", 0.2562, 0.9673, 0.6468], ["O", 0.491, 0.5509, 0.8105], ["O", 0.427, 0.0017, 0.6354], ["O", 0.8008, 0.7732, 0.5999], ["O", 0.1308, 0.6075, 0.4722], ["O", 0.8012, 0.9005, 0.7867], ["Hf", 0.0996, 0.1485, 0.7087], ["O", 0.3418, 0.6847, 0.6478], ["Hf", 0.4404, 0.1859, 0.6068], ["O", 0.9181, 0.5134, 0.9002], ["Hf", 0.6999, 0.1556, 0.548], ["O", 0.0408, 0.2147, 0.565], ["O", 0.4671, 0.5293, 0.5899], ["O", 0.3445, 0.2851, 0.6519], ["La", 0.9014, 0.3069, 0.8904], ["O", 0.8273, 0.2171, 0.5907], ["O", 0.9757, 0.6636, 0.6491], ["Hf", 0.7518, 0.8811, 0.8504], ["O", 0.4115, 0.6274, 0.736], ["O", 0.6382, 0.9168, 0.901], ["O", 0.5057, 0.3917, 0.7203], ["O", 0.6755, 0.0129, 0.7209], ["O", 0.0454, 0.6902, 0.9533], ["O", 0.9004, 0.8707, 0.4777], ["Hf", 0.1797, 0.3507, 0.6234], ["O", 0.594, 0.838, 0.671], ["Hf", 0.1307, 0.8496, 0.5664], ["Hf", 0.7048, 0.8279, 0.7358], ["O", 0.5541, 0.2353, 0.8672], ["O", 0.8271, 0.4247, 0.7204], ["O", 0.9074, 0.9084, 0.97], ["O", 0.0064, 0.7358, 0.5429], ["O", 0.6025, 0.7937, 0.8263], ["O", 0.151, 0.6497, 0.8669], ["O", 0.7596, 0.1049, 0.9385], ["O", 0.5416, 0.2798, 0.5669], ["O", 0.6947, 0.5293, 0.657], ["O", 0.2826, 0.5265, 0.5429], ["Hf", 0.6338, 0.011, 0.6561], ["O", 0.5886, 0.0558, 0.5882], ["O", 0.1141, 0.9823, 0.5171], ["O", 0.0087, 0.0354, 0.6726], ["O", 0.802, 0.0085, 0.6379], ["O", 0.3017, 0.8663, 0.589], ["O", 0.1176, 0.7163, 0.7213], ["Hf", 0.6818, 0.1094, 0.7756], ["O", 0.4833, 0.9372, 0.5039], ["O", 0.44, 0.0373, 0.8717], ["O", 0.1575, 0.0596, 0.6048], ["O", 0.7031, 0.2816, 0.7755], ["O", 0.8676, 0.1278, 0.7707], ["Hf", 0.1935, 0.1373, 0.5425], ["Hf", 0.9156, 0.8385, 0.6443], ["Hf", 0.8771, 0.3094, 0.7669], ["O", 0.3963, 0.7462, 0.8573], ["Hf", 0.1728, 0.8535, 0.7505], ["Hf", 0.1377, 0.3344, 0.8124], ["O", 0.4935, 0.1337, 0.768]]}, "structure_after_r2scan": {"lattice_angstrom": [[11.336, 0.0, 0.0], [0.0, 11.336, 0.0], [0.0, 0.0, 31.133]], "sites_fractional": [["Ga", 0.0149, 0.967, 0.4644], ["Ga", 0.2713, 0.2661, 0.4487], ["Ga", 0.0124, 0.5007, 0.4485], ["Ga", 0.2316, 0.72, 0.4618], ["Ga", 0.5219, 0.0246, 0.4592], ["Ga", 0.742, 0.2279, 0.4537], ["Ga", 0.4942, 0.4745, 0.4524], ["Ga", 0.7707, 0.7631, 0.4538], ["As", 0.129, 0.3711, 0.4051], ["As", 0.3849, 0.1228, 0.4091], ["As", 0.1375, 0.866, 0.4124], ["As", 0.3804, 0.6246, 0.4138], ["As", 0.6338, 0.3686, 0.4086], ["As", 0.8916, 0.1142, 0.4156], ["As", 0.6273, 0.8791, 0.4132], ["As", 0.8741, 0.6219, 0.4088], ["Ga", 0.9974, 0.2444, 0.3647], ["Ga", 0.2531, 0.9996, 0.3654], ["Ga", 0.0029, 0.7512, 0.3651], ["Ga", 0.254, 0.5052, 0.3644], ["Ga", 0.5023, 0.2494, 0.3632], ["Ga", 0.7554, 0.0014, 0.3667], ["Ga", 0.5017, 0.7527, 0.3665], ["Ga", 0.7502, 0.5, 0.3632], ["As", 0.125, 0.125, 0.3186], ["As", 0.375, 0.375, 0.3186], ["As", 0.125, 0.625, 0.3186], ["As", 0.375, 0.875, 0.3186], ["As", 0.625, 0.125, 0.3186], ["As", 0.875, 0.375, 0.3186], ["As", 0.625, 0.625, 0.3186], ["As", 0.875, 0.875, 0.3186], ["Ga", 0.0, 0.0, 0.2731], ["Ga", 0.25, 0.25, 0.2731], ["Ga", 0.0, 0.5, 0.2731], ["Ga", 0.25, 0.75, 0.2731], ["Ga", 0.5, 0.0, 0.2731], ["Ga", 0.75, 0.25, 0.2731], ["Ga", 0.5, 0.5, 0.2731], ["Ga", 0.75, 0.75, 0.2731], ["As", 0.125, 0.375, 0.2276], ["As", 0.375, 0.125, 0.2276], ["As", 0.125, 0.875, 0.2276], ["As", 0.375, 0.625, 0.2276], ["As", 0.625, 0.375, 0.2276], ["As", 0.875, 0.125, 0.2276], ["As", 0.625, 0.875, 0.2276], ["As", 0.875, 0.625, 0.2276], ["Ga", 0.0, 0.25, 0.1821], ["Ga", 0.25, 0.0, 0.1821], ["Ga", 0.0, 0.75, 0.1821], ["Ga", 0.25, 0.5, 0.1821], ["Ga", 0.5, 0.25, 0.1821], ["Ga", 0.75, 0.0, 0.1821], ["Ga", 0.5, 0.75, 0.1821], ["Ga", 0.75, 0.5, 0.1821], ["As", 0.125, 0.125, 0.1365], ["As", 0.375, 0.375, 0.1365], ["As", 0.125, 0.625, 0.1365], ["As", 0.375, 0.875, 0.1365], ["As", 0.625, 0.125, 0.1365], ["As", 0.875, 0.375, 0.1365], ["As", 0.625, 0.625, 0.1365], ["As", 0.875, 0.875, 0.1365], ["Ga", 0.9909, 0.0061, 0.0921], ["Ga", 0.2383, 0.2617, 0.0944], ["Ga", 0.9971, 0.5078, 0.0906], ["Ga", 0.2491, 0.7442, 0.0896], ["Ga", 0.5093, 0.9962, 0.0904], ["Ga", 0.7418, 0.2523, 0.0892], ["Ga", 0.4999, 0.5012, 0.0871], ["Ga", 0.7422, 0.7562, 0.0877], ["As", 0.1159, 0.3754, 0.0456], ["As", 0.3765, 0.1395, 0.0558], ["As", 0.1002, 0.8653, 0.0488], ["As", 0.3736, 0.6292, 0.0374], ["As", 0.6121, 0.363, 0.0393], ["As", 0.8698, 0.1291, 0.0441], ["As", 0.6278, 0.8901, 0.0346], ["As", 0.8725, 0.6328, 0.0444], ["Ga", 0.9717, 0.2712, 0.9983], ["Ga", 0.2487, 0.9966, 0.0297], ["Ga", 0.9669, 0.7753, 0.9926], ["Ga", 0.2673, 0.4641, 0.0007], ["Ga", 0.4651, 0.2326, 0.9938], ["Ga", 0.7823, 0.0146, 0.9843], ["Ga", 0.4551, 0.8045, 0.9959], ["Ga", 0.7654, 0.4816, 0.0037], ["O", 0.8642, 0.3766, 0.9755], ["Hf", 0.1558, 0.6797, 0.6638], ["O", 0.7957, 0.268, 0.5085], ["Hf", 0.7372, 0.5716, 0.9039], ["O", 0.0131, 0.2073, 0.9457], ["O", 0.2687, 0.1051, 0.6824], ["O", 0.059, 0.4416, 0.5843], ["Hf", 0.3587, 0.4642, 0.7645], ["Hf", 0.9425, 0.0828, 0.6119], ["Hf", 0.4145, 0.2333, 0.7094], ["O", 0.2717, 0.2832, 0.7397], ["O", 0.0875, 0.0259, 0.7487], ["O", 0.2549, 0.2292, 0.8466], ["Hf", 0.9676, 0.0176, 0.8026], ["O", 0.1607, 0.6706, 0.5923], ["Hf", 0.4509, 0.7259, 0.7898], ["Hf", 0.5185, 0.4304, 0.8575], ["La", 0.0349, 0.0265, 0.9128], ["O", 0.2111, 0.9131, 0.8977], ["O", 0.2068, 0.4551, 0.7956], ["O", 0.5309, 0.1524, 0.6653], ["Hf", 0.3502, 0.9984, 0.9269], ["O", 0.6601, 0.6365, 0.7432], ["O", 0.1023, 0.8471, 0.6408], ["Hf", 0.4406, 0.7761, 0.6879], ["Hf", 0.074, 0.5645, 0.9122], ["La", 0.9001, 0.4694, 0.651], ["O", 0.4983, 0.7568, 0.5675], ["O", 0.2782, 0.8609, 0.6983], ["O", 0.0837, 0.8729, 0.8108], ["Hf", 0.3436, 0.6666, 0.5785], ["O", 0.542, 0.5031, 0.508], ["O", 0.2895, 0.8104, 0.7875], ["O", 0.8408, 0.8057, 0.7], ["Hf", 0.2135, 0.7986, 0.8487], ["O", 0.4514, 0.8192, 0.9371], ["O", 0.1871, 0.4697, 0.9489], ["O", 0.9482, 0.9137, 0.5856], ["O", 0.1024, 0.3803, 0.8817], ["O", 0.9011, 0.9552, 0.8608], ["O", 0.3404, 0.0731, 0.5858], ["La", 0.6532, 0.5916, 0.5699], ["Hf", 0.4148, 0.18, 0.826], ["Hf", 0.2472, 0.3132, 0.9154], ["O", 0.4364, 0.3456, 0.806], ["O", 0.1876, 0.509, 0.6633], ["Hf", 0.9143, 0.3428, 0.5501], ["Hf", 0.0981, 0.578, 0.5383], ["O", 0.7581, 0.9921, 0.5389], ["Hf", 0.606, 0.0958, 0.8978], ["O", 0.2364, 0.7439, 0.5206], ["O", 0.9314, 0.3662, 0.8227], ["O", 0.3374, 0.9261, 0.9892], ["O", 0.243, 0.1338, 0.9324], ["O", 0.5551, 0.5882, 0.8906], ["Hf", 0.8358, 0.8331, 0.5402], ["O", 0.382, 0.3974, 0.8932], ["O", 0.028, 0.1417, 0.8419], ["O", 0.4922, 0.1198, 0.9502], ["O", 0.1932, 0.1895, 0.4901], ["O", 0.3793, 0.3672, 0.4752], ["Hf", 0.6601, 0.4738, 0.7198], ["Hf", 0.4549, 0.9271, 0.568], ["Hf", 0.4133, 0.409, 0.5397], ["O", 0.6976, 0.4137, 0.8763], ["O", 0.6255, 0.1375, 0.4815], ["O", 0.9791, 0.4556, 0.5049], ["O", 0.8156, 0.4556, 0.581], ["O", 0.7298, 0.7162, 0.5092], ["O", 0.3453, 0.332, 0.9765], ["O", 0.6704, 0.0591, 0.8325], ["O", 0.0842, 0.298, 0.6604], ["O", 0.5104, 0.8359, 0.7439], ["O", 0.7414, 0.733, 0.8806], ["O", 0.7034, 0.5804, 0.9639], ["Hf", 0.5393, 0.7618, 0.8859], ["O", 0.2912, 0.2873, 0.571], ["O", 0.0415, 0.2719, 0.7568], ["Hf", 0.2557, 0.9643, 0.6426], ["O", 0.4677, 0.5531, 0.8082], ["O", 0.4412, 0.9267, 0.6443], ["O", 0.7848, 0.7475, 0.5967], ["O", 0.123, 0.601, 0.4718], ["O", 0.8036, 0.8935, 0.7842], ["Hf", 0.1167, 0.1764, 0.7082], ["O", 0.3413, 0.6868, 0.6439], ["Hf", 0.4455, 0.1997, 0.6084], ["O", 0.908, 0.5189, 0.9018], ["Hf", 0.6898, 0.1471, 0.5467], ["O", 0.0321, 0.2081, 0.5668], ["O", 0.4574, 0.5236, 0.5871], ["O", 0.3566, 0.3059, 0.65], ["La", 0.8846, 0.3128, 0.8959], ["O", 0.8161, 0.2037, 0.5891], ["O", 0.9769, 0.6514, 0.6484], ["Hf", 0.7444, 0.8858, 0.8457], ["O", 0.3884, 0.6333, 0.7346], ["O", 0.6309, 0.9218, 0.8973], ["O", 0.4895, 0.393, 0.7214], ["O", 0.6694, 0.0056, 0.7203], ["O", 0.0437, 0.6939, 0.9518], ["O", 0.8882, 0.8675, 0.4762], ["Hf", 0.1961, 0.378, 0.6247], ["O", 0.6147, 0.8149, 0.6726], ["Hf", 0.1173, 0.8484, 0.5658], ["Hf", 0.7016, 0.8121, 0.7359], ["O", 0.5455, 0.24, 0.8641], ["O", 0.8386, 0.4355, 0.7239], ["O", 0.9049, 0.9132, 0.9678], ["O", 0.9952, 0.7303, 0.5401], ["O", 0.5935, 0.7965, 0.8215], ["O", 0.1413, 0.6533, 0.8651], ["O", 0.7517, 0.1116, 0.9357], ["O", 0.5375, 0.2776, 0.5622], ["O", 0.6915, 0.5004, 0.6608], ["O", 0.2705, 0.5203, 0.5431], ["Hf", 0.626, 0.9912, 0.657], ["O", 0.5756, 0.055, 0.5907], ["O", 0.0991, 0.9787, 0.5172], ["O", 0.9957, 0.0949, 0.6708], ["O", 0.7937, 0.9877, 0.6376], ["O", 0.2924, 0.86, 0.5856], ["O", 0.099, 0.7167, 0.7232], ["Hf", 0.6678, 0.1145, 0.7705], ["O", 0.4555, 0.9698, 0.5084], ["O", 0.4313, 0.0402, 0.8712], ["O", 0.1289, 0.0296, 0.5995], ["O", 0.6885, 0.2897, 0.7602], ["O", 0.8498, 0.1324, 0.7741], ["Hf", 0.1853, 0.1375, 0.5485], ["Hf", 0.8973, 0.8098, 0.6416], ["Hf", 0.8709, 0.3117, 0.7681], ["O", 0.3864, 0.7522, 0.8545], ["Hf", 0.1589, 0.8572, 0.7488], ["Hf", 0.1173, 0.3212, 0.8183], ["O", 0.4811, 0.1372, 0.766]]}, "definitions": "The barrier for holes is the channel's valence edge less the insulator's, and that for electrons is the insulator's conduction edge less the channel's. By our own rule, the glass's valence edge passes over one filled level for every 20 anions, which in oxides usually puts it 0.2 to 0.7 eV under the highest, and with nitrogen can put it further. Its conduction edge passes over up to as many empty levels that are spread over fewer than ten atoms.", "run_times": ["r²SCAN and HSE06 on the channel's crystal in our DFT code (8 atoms): 46 s on 16 vCPUs (Intel Xeon).", "melt, quench and vibrations of the glass with PET-MAD, 6 runs (106 atoms): 1,339 to 1,938 s each on 4 vCPUs (AMD EPYC).", "r²SCAN relaxation of the glass in our DFT code, 6 runs (106 atoms): 173 to 441 s each on 16 vCPUs (AMD EPYC, Intel Xeon).", "levels of the glass in our DFT code, once with HSE06 and twice with dielectric-dependent PBE0, 6 runs (106 atoms): 516 to 2,639 s each on 16 vCPUs (AMD EPYC, Intel Xeon).", "melt and quench of the insulator on the channel with PET-MAD, 10 runs (224 atoms): 978 to 1,154 s each on 16 vCPUs (AMD EPYC, Intel Xeon).", "r²SCAN relaxation of the stack in our DFT code, 10 runs (224 atoms): 276 to 639 s each on 16 vCPUs (AMD EPYC, Intel Xeon)."]}